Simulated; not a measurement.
{"formula": "La4Y3", "space_group": "Immm", "property": "Bader charges", "method": {"name": "r²SCAN, with Bader's analysis of the density", "program": "our DFT code", "known_error": "In our tests on over 100 crystals, our DFT code's and VASP's mean charges of an element differed by 0.01 e in the median, and by about 0.3 e at most, in perchlorates, where our DFT code's match a calculation with all the electrons."}, "notes": ["A Bader charge is not an oxidation state: in a salt it's usually smaller, and in an alloy it also counts how the atoms share the space.", "Our own script averages the atoms' charges, and gives any maximum of the density on a bond between two like atoms of a non-metal or metalloid to those atoms.", "The remaining notes are on the crystal's structure and ground state.", "r²SCAN can give a metal moments that are too large, or that the real one lacks, and can choose the wrong order."], "caution": "Some of these results are doubtful; see the notes after them.", "structure": {"cell": {"a": 3.726, "b": 5.295, "c": 25.927}, "sites": [["La", "4i", 0, 0, 0.2863], ["La", "4i", 0, 0, 0.4284], ["Y", "2a", 0, 0, 0], ["Y", "4i", 0, 0, 0.1428]], "relaxed_in": "r²SCAN", "starting_structure": "a calculated one from the Alexandria database"}, "values": {"mean_charges_e": null}, "ground_state": {"method": "r²SCAN", "program": "our DFT code", "energy_above_hull_meV_per_atom": 32, "magnetic_order": "antiferromagnetic"}, "notes_on_the_results": {"notes": ["A run for this analysis departs from the ground state's: a moment differs by 0.60 μB. So one of the two isn't converged, or they are in different states. For that reason its figures, which follow, don't count as the crystal's values.", "Bader charges, in e, as each element's mean: La −0.08 and Y +0.10.", "The atoms' regions have mean volumes, in Å³, of: La 38.5 and Y 34.0.", "The remaining notes are on the crystal's structure and ground state.", "In its magnetic order, a distortion strains the crystal by up to 0.9% and shifts atoms by up to 0.03 Å, which is averaged out in the structure that is given."]}, "run_times": {"this_property": ["Our DFT code, r²SCAN single point with Bader charges, 2 runs (14 atoms, 196 k-points, spin-polarised): 2.5 to 3.0 min each on 16 vCPUs (AMD EPYC)."]}}